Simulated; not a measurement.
{"formula": "Sr3LaCo2O8", "space_group": "Cm", "property": "Bader charges", "method": {"name": "r²SCAN+U (U = 2.3 eV on Co), with Bader's analysis of the density", "program": "our DFT code", "known_error": "In our tests on over 100 crystals, our DFT code's and VASP's mean charges of an element differed by 0.01 e in the median, and by about 0.3 e at most, in perchlorates, where our DFT code's match a calculation with all the electrons."}, "notes": ["Sites are numbered by element in the order of the structure's list, and are given only where an element's atoms differ by 0.05 e or more.", "A Bader charge is not an oxidation state: in a salt it's usually smaller, and in an alloy it also counts how the atoms share the space.", "Our own script averages the atoms' charges, and gives any maximum of the density on a bond between two like atoms of a non-metal or metalloid to those atoms.", "The remaining notes are on the crystal's structure and ground state.", "The crystal's structure is within 0.1 Å of space group Amm2.", "In our tests on oxides, the gap in r²SCAN with a U missed measured ones by 0.5 eV on average, and was about as often too wide as too narrow.", "r²SCAN+U can choose the wrong magnetic order, or give one to a crystal that really has none.", "With a U, an order of the d orbitals can distort a crystal far more than it really does."], "values": {"mean_charges_e": {"Sr": 1.59, "La": 2.11, "Co": 1.67, "O": -1.28}, "charges_of_unlike_sites_e": {"Co1": 1.71, "Co2": 1.64, "O1": -1.28, "O2": -1.37, "O3": -1.38, "O4": -1.31, "O5": -1.22, "O6": -1.22}, "mean_basin_volumes_Å3": {"Sr": 15.8, "La": 18.0, "Co": 7.0, "O": 12.8}}, "structure": {"cell": {"a": 12.52, "b": 5.41, "c": 5.368, "beta": 90.03}, "sites": [["Sr", "2a", 0, 0, 0], ["Sr", "2a", 0.2135, 0, 0.4996], ["Sr", "2a", 0.4974, 0, 0.4985], ["La", "2a", 0.7159, 0, 0.9978], ["Co", "2a", 0.3586, 0, 0.9995], ["Co", "2a", 0.8585, 0, 0.4996], ["O", "2a", 0.0116, 0, 0.4974], ["O", "2a", 0.1946, 0, 0.9984], ["O", "2a", 0.5277, 0, 0], ["O", "2a", 0.6997, 0, 0.5016], ["O", "4b", 0.3541, 0.256, 0.2484], ["O", "4b", 0.3556, 0.2558, 0.7499]], "relaxed_in": "r²SCAN+U (U = 2.3 eV on Co)", "starting_structure": "a calculated one from the Materials Project"}, "ground_state": {"method": "r²SCAN+U", "program": "our DFT code", "energy_above_hull_meV_per_atom": 0, "magnetic_order": "antiferromagnetic", "kind_of_order_is_decided_in_this_method": false}, "notes_on_the_results": {"notes": ["The remaining notes are on the crystal's structure and ground state.", "The crystal's relaxation began in space group Amm2 with 14 atoms in the primitive cell, and didn't keep that symmetry."]}, "run_times": {"this_property": ["Our DFT code, r²SCAN+U single point with Bader charges (28 atoms, 100 k-points, spin-polarised): 92 s on 16 vCPUs (AMD EPYC)."]}}